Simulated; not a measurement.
{"formula": "Pb4O2SBr2", "space_group": "C2/m", "property": "orbital make-up of the electronic states", "method": {"name": "r²SCAN+rVV10, with Löwdin's projections of the states", "program": "our DFT code", "known_error": "In our tests on 61 crystals, our DFT code and VASP agreed within 0.05 eV on a centre and 1 point on a share nine times in ten, but another choice of orbitals often changes a share by 10 to 60% of itself, and typically moves a centre by 0.1 eV, or by 0.3 for an early metal's d and 0.7 for a metal's p."}, "notes": ["Our DFT code projects the states on free atoms' orbitals, made orthogonal by Löwdin's method, and our own script averages over energy, so counts and shares are approximate.", "A shell's centre is the mean energy of the middle 80% of its filled states, over all its element's atoms, and its marks are the means around their 10% and 90% points. Its count includes its share of the bonds, so a formally empty shell has one too.", "What a shell has below the lowest energy that is counted, as in the 2s bands of N, O and F, is left out, so its count can be short.", "Energies are from the valence-band top, and states are counted down to −12 eV, or −17 for Pb 6s. A shell may have gaps between its marks, so its centre is a mean and needn't be a level. Weight in a distant band can pull a mark far out, and the centre too.", "The shares of the highest filled and the lowest empty state are means over any states that are degenerate with them. Those within 0.3 eV can differ, since a flatter band nearby can outweigh that state.", "The rest of the states lies in shells that aren't named, such as most elements' outer s, or in no orbital, as between the atoms.", "These states are calculated without spin–orbit coupling, which would split Br 4p and Pb 6p.", "The remaining notes are on the crystal's structure and ground state.", "The gap in r²SCAN+rVV10 is typically 20 to 30% too narrow, by our tests.", "With spin–orbit coupling a gap in r²SCAN+rVV10 is usually too narrow, so it needn't be nearer the real one than the gap without."], "structure": {"cell": {"a": 15.746, "b": 4.001, "c": 7.591, "beta": 108.3}, "sites": [["Pb", "4i", 0.2102, 0, 0.1627], ["Pb", "4i", 0.4614, 0, 0.2306], ["O", "4i", 0.323, 0, 0.0249], ["S", "2a", 0, 0, 0], ["Br", "4i", 0.134, 0, 0.5638]], "relaxed_in": "r²SCAN+rVV10", "starting_structure": "a calculated one from the Alexandria database"}, "values": {"filled_shells": {"Pb 6s": {"electrons_per_atom": 1.9, "centre_eV": -6.46, "lower_mark_eV": -8.1, "upper_mark_eV": -1.1}, "Pb 6p": {"electrons_per_atom": 1.1, "centre_eV": -2.96, "lower_mark_eV": -4.6, "upper_mark_eV": -1.2}, "O 2p": {"electrons_per_atom": 4.9, "centre_eV": -2.69, "lower_mark_eV": -6.1, "upper_mark_eV": -1.1}, "S 3p": {"electrons_per_atom": 4.7, "centre_eV": -2.03, "lower_mark_eV": -5.4, "upper_mark_eV": -0.6}, "Br 4p": {"electrons_per_atom": 5.4, "centre_eV": -2.37, "lower_mark_eV": -3.9, "upper_mark_eV": -1.2}}, "shares_within_0.3_eV_of_the_valence_band_top_percent": {"S 3p": 38, "Pb 6s": 21, "O 2p": 18, "Br 4p": 15, "Pb 6p": 8, "the rest": 2}, "shares_within_0.3_eV_of_the_conduction_band_bottom_percent": {"Pb 6p": 73, "Br 4p": 6, "O 2p": 3, "Pb 6s": 1, "S 3p": 1, "the rest": 17}, "shares_of_the_highest_filled_state_percent": {"S 3p": 44, "Pb 6s": 22, "O 2p": 13, "Br 4p": 12, "Pb 6p": 8, "the rest": 1}, "shares_of_the_lowest_empty_state_percent": {"Pb 6p": 76, "Br 4p": 2, "O 2p": 1, "Pb 6s": 1, "the rest": 21}}, "ground_state": {"method": "r²SCAN+rVV10", "program": "our DFT code", "energy_above_hull_meV_per_atom": 5, "magnetic_order": "none"}, "run_times": {"this_property": ["Our DFT code, r²SCAN+rVV10 single point with density of states (9 atoms, 196 k-points, 1,568-point k-mesh for the density of states): 38 s on 16 vCPUs (Intel Xeon)."]}}